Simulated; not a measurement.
{"formula": "NiAsS", "space_group": "P2_1/c", "property": "relaxed structure and formation energy", "method": {"name": "r²SCAN", "program": "dft", "known_error": "On magnetic metals in our tests, it missed measured formation enthalpies by 0.08 eV per atom and volumes by 2% on average. Its competing phases and elements may have used any of our builds. Put on one zero, their energies agreed within 0.13 meV per atom in nine of ten, but about one magnetic run in fifty ended in another state."}, "notes": ["A learned potential took the relaxation's first steps, and DFT finished it. No distortion of lower symmetry was looked for, except any that an order of spins or orbitals brings, so the crystal may be unstable against one.", "The hull is built from a list of measured and predicted phases of these elements, in the same method. Most of those were relaxed by a learned potential and then loosely by DFT, which in a few left the potential's cell as it was.", "In our tests the cohesive energies of 22 transition metals missed by 0.4 eV per atom on average, and a compound carries its elements' errors in proportion.", "The states at the Fermi level are averaged over about 0.1 eV."], "caution": "Some of these results are doubtful; see the notes after them.", "values": {"formation_energy_eV_per_atom": -0.372, "energy_above_hull_meV_per_atom": 9, "cohesive_energy_eV_per_atom": 3.86, "band_gap_eV": 0.0, "states_at_fermi_level_per_eV_per_atom": 0.37, "unenhanced_sommerfeld_coefficient_mJ_per_K2_per_mol_of_atoms": 0.87, "density_g_per_cm3": 5.83, "volume_Å3_per_atom": 15.74, "magnetic_order": "antiferromagnetic", "kind_of_order_is_decided_in_this_method": false, "net_moment_μB_per_formula_unit": 0.0, "dimensions_of_bonding": 3, "is_polar": false, "nearest_neighbours_Å": {"Ni–S": 2.29, "As–S": 2.32}, "neighbours": {"Ni": "3 S (1 at 2.29, 1 at 2.33 and 1 at 2.37 Å) and 3 As (1 at 2.38, 1 at 2.40 and 1 at 2.41 Å) [NiS₃As₃ octahedron, angles 78 to 99°]", "As": "1 S at 2.32 Å and 3 Ni (1 at 2.38, 1 at 2.40 and 1 at 2.41 Å)", "S": "3 Ni (1 at 2.29, 1 at 2.33 and 1 at 2.37 Å) and 1 As at 2.32 Å"}, "shortest_distances_of_other_pairs_Å": {"Ni–Ni": 3.47}, "lowest_mixture_of_other_formulas": [{"formula": "Ni3S4", "space_group": "Fd-3m", "share_of_atoms": 0.467, "formation_energy_eV_per_atom": -0.484, "structure_is_from": "the Materials Project"}, {"formula": "NiAs2", "space_group": "Pnnm", "share_of_atoms": 0.4, "formation_energy_eV_per_atom": -0.28, "structure_is_from": "the Materials Project"}, {"formula": "As4S4", "space_group": "P2_1/c", "share_of_atoms": 0.133, "formation_energy_eV_per_atom": -0.169, "structure_is_from": "the Materials Project"}], "energy_above_that_mixture_meV_per_atom": -11}, "measured": ["Measured on NiAsS (gersdorffite): density 5.964 g/cm³ (299 K, X-ray cell volume).", "Measured on NiAsS (gersdorffite, P213): density 5.9 g/cm³ (average for mineral).", "Measured on NiAsS (gersdorffite): density 5.82 g/cm³.", "Measured on NiAsS (P213): volume 15.28 Å³/atom (diffraction)."], "structure": {"cell": {"a": 5.848, "b": 5.664, "c": 5.888, "beta": 104.41}, "sites": [["Ni", "4e", 0.2401, 0.0058, 0.2417], ["As", "4e", 0.3534, 0.6228, 0.1438], ["S", "4e", 0.1507, 0.1205, 0.8429]], "relaxed_in": "r²SCAN", "before_relaxation": {"source": "a calculated one from the Alexandria database", "space_group": "P2_1/c", "cell": {"a": 5.885, "b": 5.684, "c": 5.91, "beta": 104.18}, "sites": [["Ni", "4e", 0.2377, 0.0069, 0.2404], ["As", "4e", 0.355, 0.624, 0.1427], ["S", "4e", 0.1497, 0.1209, 0.8455]]}}, "notes_on_the_results": {"notes": ["Through its 3 S, Ni shares an edge with 1 Ni, and corners with 4 Ni (Ni–S–Ni 120°). That count leaves out As.", "The formation energy is relative to ferromagnetic fcc Ni, black As (not its usual form) and orthorhombic S₈.", "The crystal lies 9 meV per atom above another structure of this formula, a measured one (COD 9012258) in space group P2_13. That structure has a formation energy of −0.381 eV per atom and 15.3 Å³ per atom, and is listed with 12 atoms in its primitive cell. On its own mesh of k-points, that structure's gap is zero in r²SCAN (a full calculation may find another magnetic order, and a gap that differs by about 1 eV).", "The magnetic order is undecided, since the lowest states are too close to rank with confidence. DFT often gives a metal weak moments that the real one lacks, so this one's may not be real."]}, "run_times": {"relaxation_and_ground_state": ["The learned potential PET-OMat, first guess at the structure, which DFT may not use (12 atoms): 9 s on 4 vCPUs (Intel Xeon).", "r²SCAN single point, 2 runs (12 atoms): 24 s (48 k-points, spin-polarised) and 34 s (168 k-points, light settings) on 4 vCPUs (Intel Xeon).", "r²SCAN single point, 19 runs (spin-polarised): from 9 s (12 atoms, 168 k-points, light settings) to 46 s (24 atoms, 90 k-points, light settings) on 16 vCPUs, summing to 5.8 min.", "r²SCAN relaxation, 3 runs (12 atoms, spin-polarised): from 25 s (200 k-points, 5 steps) to 52 s (200 k-points, 7 steps) on 16 vCPUs, summing to 2.0 min.", "r²SCAN single point (12 atoms, 168 k-points, spin-polarised, light settings): 93 s on 16 vCPUs (AMD EPYC).", "r²SCAN single point with band energies (12 atoms, 490 k-points, bands at 348 k-points, spin-polarised): 56 s on 16 vCPUs (AMD EPYC).", "Together these used 2.8 vCPU-hours."]}}